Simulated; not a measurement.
{"formula": "La3Co3Au", "space_group": "P2_1/m", "property": "magnetic ground state among collinear orders", "method": {"name": "r²SCAN", "program": "dft", "known_error": "On metals of V to Ni other than oxides and halides in our tests, it told rightly whether a magnet has a net moment or is an antiferromagnet in 82 of 96, made strong magnets' net moments 14% too large on average, and gave moments to 13 of 22 that have no magnetic order. Its competing phases and elements may have used any of our builds. Put on one zero, their energies agreed within 0.13 meV per atom in nine of ten, but about one magnetic run in fifty ended in another state."}, "notes": ["The moments are spins alone, and a site's is that within a sphere whose radius is about 0.4 of its atom's shortest bond.", "A label such as La3 counts that element's sites, in the structure's order.", "The values with spin–orbit coupling rest on a further run, with no atom moved and the spins started along c. All the others leave it out.", "r²SCAN puts the magnetic metals Cr, Fe and Co too low in energy beside many of their compounds, so one that has been made can seem unstable, most of all where that element is among its competing phases.", "Plain r²SCAN's moments in the antiferromagnetic metals that we tested were about right where the measured ones are large, but 1 to 2 μB too high where those are about 2 μB or less. Plain r²SCAN also gives moments, small or large, to many metals that have no magnetic order."], "caution": "Some of these results are doubtful; see the notes after them.", "structure": {"cell": {"a": 9.468, "b": 3.846, "c": 10.159, "beta": 114.54}, "sites": [["La", "2e", 0.0948, 0.25, 0.4002], ["La", "2e", 0.6301, 0.25, 0.2035], ["La", "2e", 0.7878, 0.25, 0.8781], ["Co", "2e", 0.3846, 0.25, 0.3504], ["Co", "2e", 0.4552, 0.25, 0.6215], ["Co", "2e", 0.6579, 0.25, 0.5242], ["Au", "2e", 0.1307, 0.25, 0.8498]], "relaxed_in": "r²SCAN", "starting_structure": "a calculated one from the Alexandria database"}, "values": {"magnetic_order": "antiferromagnetic", "kind_of_order_is_decided_in_this_method": false, "net_moment_μB_per_formula_unit": 0.0, "site_moments_μB": {"La3": [0.13, -0.13], "La2": [0.15, -0.15], "La1": [0.13, -0.13], "Co3": [1.61, -1.61], "Co1": [1.59, -1.59], "Co2": [1.61, -1.61]}, "with_spin_orbit": {"sizes_of_spin_moments_μB": {"Co": 1.6}}, "without_it_on_the_same_k_points": {"sizes_of_spin_moments_μB": {"Co": 1.6}}, "list_of_orders_from_another_structure_or_filling": [{"order": "parallel spins", "energy_meV_per_magnetic_atom": 0}, {"order": "the ground state's order (spins opposed in none of the Co–Co pairs at 2.40 Å, none at 2.49 Å and 2/3 at 7.62 Å)", "energy_meV_per_magnetic_atom": 9.8}, {"order": "spins opposed in 1/3 of the Co–Co pairs at 2.40 Å, 2/3 at 2.49 Å and all at 7.62 Å", "energy_meV_per_magnetic_atom": 135}, {"order": "spins opposed in half of the Co–Co pairs at 2.40 Å, 2/3 at 2.49 Å and half at 7.62 Å", "energy_meV_per_magnetic_atom": 147}, {"order": "spins opposed in all of the Co–Co pairs at 2.40 Å, none at 2.49 Å and all at 7.62 Å (1.0 μB on Co)", "energy_meV_per_magnetic_atom": 264}]}, "ground_state": {"method": "r²SCAN", "program": "dft", "energy_above_hull_meV_per_atom": 117}, "notes_on_the_results": {"notes": ["By their coarse meshes of k-points, the list's energies can be several meV off.", "The runs in the list of orders had another structure, spin state or filling of the orbitals than the ground state, so their energies don't measure the coupling of its spins.", "The crystal's relaxation began in space group P6_3/m with 14 atoms in the primitive cell, and didn't keep that symmetry.", "The magnetic order is undecided, since the lowest states are too close to rank with confidence. One of them has a net moment of 3.9 μB per formula unit, and the values are for another. Spins are parallel out to 6.47 Å, and opposed in all of the Co3–Co3 pairs at 6.97 Å and in all of the Co2–Co3 pairs at 7.19 Å.", "This is the lowest state found from nine collinear starts. The list's distances and energies, per Co, are from rougher runs with fewer k-points, on the structure to which parallel spins first relaxed. With the two compared states relaxed and with the full k-points, this state lies 1.1 meV per Co below parallel spins. The list leaves out further states, from +158 up.", "This order ends lower than in the list, after a relaxation that strains the crystal by up to 7.7% and shifts atoms by up to 0.47 Å.", "Parallel spins gain 4.8 meV per Co when they are relaxed from this order's own structure. The comparison of the orders is with that state, on a finer k-mesh than the other final runs', on whose own mesh it lies 0.9 meV per Co above this one."]}}